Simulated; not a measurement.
{"formula": "IrZn", "space_group": "P-6m2", "property": "plasma frequency and Fermi velocity", "method": {"name": "r²SCAN", "program": "The DFT code and BoltzTraP2 26.3.1", "known_error": "In our tests on 28 metals, its plasma frequencies missed the measured ones by 13% in the median and were mostly too high, most of all in the magnets Fe and FeSn, at 1.7 and 2.6 times the measured."}, "notes": ["BoltzTraP2 interpolated the bands from 549 irreducible k-points. The sums over the Fermi surface are at 300 K, without spin–orbit coupling. The plasma frequency is Drude's, unscreened. All electrons are taken to have one mean free path λ, which isn't calculated. Correlations that make electrons heavier are left out."], "caution": "The crystal's structure or ground state is in some doubt; see the notes after the results.", "structure": {"cell": {"a": 2.776, "c": 4.146}, "sites": [["Ir", "1a", 0, 0, 0], ["Zn", "1d", "1/3", "2/3", 0.5]], "relaxed_in": "r²SCAN", "starting_structure": "a calculated one from the Materials Project"}, "values": {"plasma_frequency_eV": 7.27, "rms_fermi_velocity_1e5_m_per_s": 8.88, "resistivity_times_mean_free_path_1e-16_ohm_m2": 8.52, "lowest_plasma_frequency_eV": 6.59, "highest_plasma_frequency_eV": 8.46, "resistivity_times_mean_free_path_along_best_axis_1e-16_ohm_m2": 6.37, "resistivity_times_mean_free_path_along_worst_axis_1e-16_ohm_m2": 10.2}, "ground_state": {"method": "r²SCAN", "program": "dft", "energy_above_hull_meV_per_atom": 20, "magnetic_order": "none"}, "notes_on_the_results": {"notes": ["The plasma frequency is 6.59 eV in the ab plane and 8.46 along c, with a root mean square of 7.27. On their own k-mesh, these sums have 0.35 states per eV and atom at the Fermi level.", "The resistivity times λ is 10.2 × 10⁻¹⁶ Ω m² in the ab plane and 6.37 along c, with a harmonic mean of 8.52.", "The remaining notes are on the crystal's structure and ground state.", "The crystal lies 20 meV per atom above another structure of this formula, one from OQMD in space group C2/m.", "Spin–orbit coupling takes the ground state's density of states at the Fermi level from 0.37 to 0.46 per eV per atom."]}, "run_times": {"this_property": ["r²SCAN single point with band energies, 3 runs (2 atoms, 1,960 k-points): from 9 s (bands at 198 k-points) to 11 s (bands at 549 k-points) on 4 vCPUs (AMD EPYC), summing to 29 s.", "BoltzTraP2, band interpolation and Boltzmann transport, 2 runs (2 atoms, 3 bands): 7 s (198 irreducible k-points) and 7 s (549 irreducible k-points) on 4 vCPUs (Intel Xeon).", "Together these used 2.9 vCPU-minutes."]}}